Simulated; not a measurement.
{"series": "Zr(CH3O)(MeCp)2(CH3)* → Zr(CH3O)(MeCp)(CH3)* + (MeCp)* (MeCp is methylcyclopentadienyl, C6H7), on the clean faces of conductors", "what_changes": "the face", "about": "These values are gathered from the members' own records, and the series may have further members that aren't given here. A pair of members is compared in the methods that have both. The methods disagree on it if two put it in opposite orders, each by more than any stated margin, and it's otherwise too close to tell if one is within that margin. Signs are counted likewise. A percentage is null where the mean size is within the margin. Agreement between methods doesn't show that they're right.", "quantities": [{"quantity": "the reaction's energy, in eV", "methods_and_checks": ["Plane-wave PAW DFT. rev-vdW-DF2 made the structures and vibrations, from starts that learned potentials proposed, and r²SCAN+rVV10, optB88-vdW and RPBE are single points on those structures. optB88-vdW is close kin to rev-vdW-DF2, so their agreement shows little, and RPBE has no dispersion, so it binds large fragments too weakly. A star marks what is adsorbed. Each fragment is alone in its cell on a clean face, where a film that grows is crowded and rough. Energies are electronic, with no zero-point energy unless they say so. Against 9 binding energies of H, O and small molecules on Ru, Rh and Ir, derived from measurements, the mean absolute error was 0.33 eV (29% of the mean size) in rev-vdW-DF2, 0.49 (43%) in r²SCAN+rVV10, 0.33 (29%) in optB88-vdW and 0.29 (25%) in RPBE. In rev-vdW-DF2, all of them were too strong. RPBE's error is mostly that of NH₃ and two alkanes, which it binds too weakly or not at all. In rev-vdW-DF2, 7 differences between them of over 0.2 eV (0.61 on average) were 25% off, and 100% had the right sign. So rev-vdW-DF2 missed our pass mark (0.2 eV and 25%, with differences under 50% off and 85% right in sign). Trends between faces are barely tested. No measured case had a halogen, a precursor or a large ligand, or was on Mo or a compound. In all 26 whole reactions that were checked against tabulated enthalpies (of metal halides, carbonyls and RuO₄), all four methods put the way from the gaseous precursor to the film too far uphill, by a mean 1.6 to 1.9 eV a molecule (47% to 57% of the mean size). Their spread doesn't show this error, and how it's shared among the steps is unknown."], "members": [{"member": "D0₂₃-ZrAl₃(110)", "note": "Zr(CH3O)(MeCp)2(CH3)* is taken as it lands from the gas, with no full bond from its Zr to the slab. A form with one may be much lower, and may be the one in which it lands on another face.", "rev-vdW-DF2": -0.72, "r²SCAN+rVV10": -0.76, "optB88-vdW": -0.57, "RPBE": -0.54}, {"member": "ZrSi₂(021)", "note": "Zr(CH3O)(MeCp)2(CH3)* is taken as it lands from the gas, with no full bond from its Zr to the slab. A form with one may be much lower, and may be the one in which it lands on another face.", "rev-vdW-DF2": -0.73, "r²SCAN+rVV10": -0.64, "optB88-vdW": -0.62, "RPBE": 0.18}], "agreement": {"margin": 0.05, "all methods but RPBE": {"on_each_member's_sign": {"agree": 2, "disagree": 0}, "on_each_pair's_order": {"agree": 0, "disagree": 0, "too_close_to_tell": 1}}, "all methods": {"on_each_member's_sign": {"agree": 1, "disagree": 1}, "on_each_pair's_order": {"agree": 0, "disagree": 0, "too_close_to_tell": 1}}, "r²SCAN+rVV10 against rev-vdW-DF2": {"on_each_member's_sign": {"agree": 2, "disagree": 0}, "on_each_pair's_order": {"agree": 0, "disagree": 0, "too_close_to_tell": 1}, "mean_difference": 0.025, "mean_absolute_difference_as_percent_of_the_mean_size": 9.0, "mean_absolute_difference_in_changes_between_members_as_percent_of_their_mean_size": null}, "optB88-vdW against rev-vdW-DF2": {"on_each_member's_sign": {"agree": 2, "disagree": 0}, "on_each_pair's_order": {"agree": 0, "disagree": 0, "too_close_to_tell": 1}, "mean_difference": 0.13, "mean_absolute_difference_as_percent_of_the_mean_size": 17.9, "mean_absolute_difference_in_changes_between_members_as_percent_of_their_mean_size": null}, "RPBE against rev-vdW-DF2": {"on_each_member's_sign": {"agree": 1, "disagree": 1}, "on_each_pair's_order": {"agree": 0, "disagree": 0, "too_close_to_tell": 1}, "mean_difference": 0.545, "mean_absolute_difference_as_percent_of_the_mean_size": 75.2, "mean_absolute_difference_in_changes_between_members_as_percent_of_their_mean_size": null}}}, {"quantity": "the barrier, as the rise from the reactants to the highest of them, the top and the products, in eV", "methods_and_checks": ["Plane-wave PAW DFT. rev-vdW-DF2 made the structures and vibrations, from starts that learned potentials proposed, and r²SCAN+rVV10, optB88-vdW and RPBE are single points on those structures. optB88-vdW is close kin to rev-vdW-DF2, so their agreement shows little, and RPBE has no dispersion, so it binds large fragments too weakly. A star marks what is adsorbed. Each fragment is alone in its cell on a clean face, where a film that grows is crowded and rough. Energies are electronic, with no zero-point energy unless they say so. Against 15 barriers of small molecules on Ru, Rh, Ir and NiAl, derived from measurements (three are those of functionals that match molecular beams, one of them RPBE), the mean absolute error was 0.41 eV (46% of the mean size) in rev-vdW-DF2, 0.50 (55%) in r²SCAN+rVV10, 0.35 (39%) in optB88-vdW and 0.16 (18%) in RPBE. On average rev-vdW-DF2 put the 7 from the gas 0.56 eV (77%) too low, the 5 splittings on the surface 0.29 eV (31%) too low and the 3 recombinations 0.28 eV (22%) too high. In rev-vdW-DF2, 29 differences between them of over 0.2 eV (0.87 on average) were 58% off, and 86% had the right sign. So rev-vdW-DF2 missed our pass mark (0.2 eV and 25%, with differences under 50% off and 85% right in sign). RPBE met it. Trends between faces are barely tested. No measured case had a halogen, a precursor or a large ligand, or was on Mo or a silicide. In all 26 whole reactions that were checked against tabulated enthalpies (of metal halides, carbonyls and RuO₄), all four methods put the way from the gaseous precursor to the film too far uphill, by a mean 1.6 to 1.9 eV a molecule (47% to 57% of the mean size). Their spread doesn't show this error, and how it's shared among the steps is unknown."], "members": [{"member": "D0₂₃-ZrAl₃(110)", "note": "The saddle's mode hardly changes the reacting Zr–C distance, so it's mainly another motion, such as a turn, a slide or an approach to the slab. Zr(CH3O)(MeCp)2(CH3)* is taken as it lands from the gas, with no full bond from its Zr to the slab. A form with one may be much lower, and may be the one in which it lands on another face.", "rev-vdW-DF2": 0.85, "r²SCAN+rVV10": 0.91, "optB88-vdW": 0.88, "RPBE": 1.15}, {"member": "ZrSi₂(021)", "note": "The saddle's mode hardly changes the reacting Zr–C distance, so it's mainly another motion, such as a turn, a slide or an approach to the slab. Zr(CH3O)(MeCp)2(CH3)* is taken as it lands from the gas, with no full bond from its Zr to the slab. A form with one may be much lower, and may be the one in which it lands on another face.", "rev-vdW-DF2": 1.77, "r²SCAN+rVV10": 1.9, "optB88-vdW": 1.77, "RPBE": 2.52}], "agreement": {"margin": 0.05, "all methods but RPBE": {"on_each_member's_sign": {"agree": 2, "disagree": 0}, "on_each_pair's_order": {"agree": 1, "disagree": 0}}, "all methods": {"on_each_member's_sign": {"agree": 2, "disagree": 0}, "on_each_pair's_order": {"agree": 1, "disagree": 0}}, "r²SCAN+rVV10 against rev-vdW-DF2": {"on_each_member's_sign": {"agree": 2, "disagree": 0}, "on_each_pair's_order": {"agree": 1, "disagree": 0}, "mean_difference": 0.095, "mean_absolute_difference_as_percent_of_the_mean_size": 7.3, "mean_absolute_difference_in_changes_between_members_as_percent_of_their_mean_size": 7.6}, "optB88-vdW against rev-vdW-DF2": {"on_each_member's_sign": {"agree": 2, "disagree": 0}, "on_each_pair's_order": {"agree": 1, "disagree": 0}, "mean_difference": 0.015, "mean_absolute_difference_as_percent_of_the_mean_size": 1.1, "mean_absolute_difference_in_changes_between_members_as_percent_of_their_mean_size": 3.3}, "RPBE against rev-vdW-DF2": {"on_each_member's_sign": {"agree": 2, "disagree": 0}, "on_each_pair's_order": {"agree": 1, "disagree": 0}, "mean_difference": 0.525, "mean_absolute_difference_as_percent_of_the_mean_size": 40.1, "mean_absolute_difference_in_changes_between_members_as_percent_of_their_mean_size": 48.9}}}]}